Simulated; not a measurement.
{"series": "CH4* → CH3* + H* on Ir(211)", "what_changes": "the layer that covers the face", "about": "These values are gathered from the members' own records, and the series may have further members that aren't given here. A pair of members is compared in the methods that have both. The methods disagree on it if two put it in opposite orders, each by more than any stated margin, and it's otherwise too close to tell if one is within that margin. Signs are counted likewise. A percentage is null where the mean size is within the margin. Agreement between methods doesn't show that they're right.", "quantities": [{"quantity": "the top above the free molecule, in eV", "methods_and_checks": ["Plane-wave PAW DFT. rev-vdW-DF2 made the structures and vibrations, from starts that learned potentials proposed, and r²SCAN+rVV10, optB88-vdW and RPBE are single points on those structures. optB88-vdW is close kin to rev-vdW-DF2, so their agreement shows little. RPBE has no dispersion, so it binds large fragments too weakly, to the slab and to each other. A star marks what is adsorbed. Energies are electronic, with no zero-point energy unless they say so. PET-MAD ran with D3 dispersion. A covered cell keeps its whole layer, and no barrier to getting through that is counted. Against 15 barriers of small molecules on Ru, Rh, Ir and NiAl, derived from measurements (three are those of functionals that match molecular beams, one of them RPBE), the mean absolute error was 0.41 eV (46% of the mean size) in rev-vdW-DF2, 0.50 (55%) in r²SCAN+rVV10, 0.35 (39%) in optB88-vdW and 0.16 (18%) in RPBE. On average rev-vdW-DF2 put the 7 from the gas 0.56 eV (77%) too low, the 5 splittings on the surface 0.29 eV (31%) too low and the 3 recombinations 0.28 eV (22%) too high. In rev-vdW-DF2, 29 differences between them of over 0.2 eV (0.87 on average) were 58% off, and 86% had the right sign. So rev-vdW-DF2 missed our pass mark (0.2 eV and 25%, with differences under 50% off and 85% right in sign). RPBE met it. Trends between faces are barely tested. No measured case had a halogen, a precursor or a large ligand, or was on Mo or a silicide. That check is of clean faces. Among spectators only two values were checked, water's binding among O on Ru and CO's barrier to burning among O on Rh (with 0.44 of a layer, against the measured 0.5), and the mean absolute error was 0.18 eV (20% of the mean size) in rev-vdW-DF2, 0.33 (37%) in r²SCAN+rVV10, 0.18 (21%) in optB88-vdW and 0.27 (30%) in RPBE. These are too few for a pass."], "members": [{"member": "none", "rev-vdW-DF2": 0.01, "r²SCAN+rVV10": -0.14, "optB88-vdW": 0.08, "RPBE": 0.48}, {"member": "CH3*, 9 in the cell, or 8.2 a nm²", "note": "Its own record lists doubts.", "rev-vdW-DF2": 1.17, "r²SCAN+rVV10": 1.04, "optB88-vdW": 1.26, "RPBE": 2.17}], "agreement": {"margin": 0.05, "all methods but RPBE": {"on_each_member's_sign": {"agree": 1, "disagree": 1}, "on_each_pair's_order": {"agree": 1, "disagree": 0}}, "all methods": {"on_each_member's_sign": {"agree": 1, "disagree": 1}, "on_each_pair's_order": {"agree": 1, "disagree": 0}}, "r²SCAN+rVV10 against rev-vdW-DF2": {"on_each_member's_sign": {"agree": 1, "disagree": 0, "too_close_to_tell": 1}, "on_each_pair's_order": {"agree": 1, "disagree": 0}, "mean_difference": -0.14, "mean_absolute_difference_as_percent_of_the_mean_size": 23.7, "mean_absolute_difference_in_changes_between_members_as_percent_of_their_mean_size": 1.7}, "optB88-vdW against rev-vdW-DF2": {"on_each_member's_sign": {"agree": 1, "disagree": 0, "too_close_to_tell": 1}, "on_each_pair's_order": {"agree": 1, "disagree": 0}, "mean_difference": 0.08, "mean_absolute_difference_as_percent_of_the_mean_size": 13.6, "mean_absolute_difference_in_changes_between_members_as_percent_of_their_mean_size": 1.7}, "RPBE against rev-vdW-DF2": {"on_each_member's_sign": {"agree": 1, "disagree": 0, "too_close_to_tell": 1}, "on_each_pair's_order": {"agree": 1, "disagree": 0}, "mean_difference": 0.735, "mean_absolute_difference_as_percent_of_the_mean_size": 124.6, "mean_absolute_difference_in_changes_between_members_as_percent_of_their_mean_size": 45.7}}}]}